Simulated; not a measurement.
{"material": "amorphous SiO₂/largely crystalline HfO₂ with an oxide layer of 75% Li and 25% Al", "family": "dipole layers between amorphous silica and largely crystalline hafnia", "design": {"dopant": "Al", "codopant": "Li", "share": 75}, "added_cations_1e14_per_cm2": {"Al": 1.81, "Li": 5.44}, "method": "Learned potentials made this structure. NEP89 quenched the two films, and PET-MAD relaxed them, and then, with every mass set to 25 u, melted the middle of the stack at 5000 K, held it at 3200 K for 4.5 ps, cooled it to 1400 K in 9 ps and then to 100 K, and relaxed it. r²SCAN at 500 eV (PAW, Γ point, dipole correction) then relaxed it for up to 12 steps, towards 0.12 eV/Å. Atoms tagged 0 stayed where the potentials put them, and those tagged 2 moved as one body. The undoped stacks' and crystalline oxides' values were calculated beforehand in the DFT code, with the same PAW files. A threshold shift is the vacuum step of a blank, which is the same stack with a layer of HfO₂, less this stack's.", "check_against_measurements": "This method missed its check: for six elements, differences between mean shifts were 0.32 V off, where 0.25 was allowed and predicting no change gives 0.44. That supports a large change's direction, and not its size. The other quantities are unchecked. Measured with Al alone, in other stacks: +40 mV for each 10¹⁴/cm² (Suarez-Segovia et al., IEEE Electron Device Letters), and +0.12 V for 0.56 nm of its oxide (Zheng et al., IEEE Transactions on Electron Devices, 2022). No measured shift was compared for Li.", "limits": "There is no silicon channel, gate metal or fixed charge, and the layer was put at the interface by hand. The potentials have no explicit long-range electrostatics. PET-MAD's energies favour large dipoles more than r²SCAN's do, so it probably exaggerates differences between layers. The slab's free faces can set its gap. The melt's height is fixed by an assumed volume for each oxide, which the added thickness mostly repeats.", "note": "This is one small glass. Its step scatters from glass to glass by 0.6 to 1.2 V, depending on the layer, so only the mean of many is a prediction. A state's shares are as the DFT code divides it among the atoms, and another division would give other shares.", "zero_of_the_shifts": "The blank only adds HfO₂ to HfO₂, which should shift nothing, yet its vacuum step lies 0.26 ± 0.05 V from that of the stack with no layer, for an unknown cause. So the zero of these shifts is unsure by about that much, and those from the blank were mostly more negative than the measured ones.", "threshold_shift_of_all_cells_V": {"mean": -0.633, "standard_error": 0.081, "cells": 126, "mean_from_the_stack_with_no_layer": -0.372}, "r2SCAN": {"vacuum_step_hafnia_less_silica_eV": 0.865, "slab_gap_eV": 3.452, "highest_filled_state_shares": {"Si": 0.0, "O": 0.94, "Hf": 0.05, "Li": 0.0, "Al": 0.01}, "lowest_empty_state_shares": {"Si": 0.27, "O": 0.7, "Hf": 0.01, "Li": 0.03, "Al": 0.0}, "threshold_shift_V": -2.238, "largest_force_left_eV_per_angstrom": 0.116, "dopants": {"Al": {"effective_coordination_number": 4.69, "oxygen_bond_angstrom": 1.824, "share_of_its_oxygens_on_Si": 0.0, "share_of_its_oxygens_on_Hf": 1.0}, "Li": {"effective_coordination_number": 2.76, "oxygen_bond_angstrom": 1.937, "share_of_its_oxygens_on_Si": 0.73, "share_of_its_oxygens_on_Hf": 0.6}}, "Si_O_Si_bridges": 43, "oxygens_on_one_Si": 10, "O_O_bonds": 0}, "structure_from_the_learned_potentials": {"cell_angstrom": [10.5, 10.5, 28.0], "elements": "Si Si Si O Si O Si O O O O Si Si Si Si O O Si O Si Si O O Si O Si O O Si O O Si O Si O Si Si O Si Si Si O O O O O O O O Si O O O O Si O O O O O O O O O O O O O O O O O O Hf Hf O O O O O O O O O Hf O O O O O O O O Hf O O O Hf O Hf O O Hf O Hf Hf Hf O O O Hf O O Hf Hf O O Hf O O Hf Hf O O O Hf Hf O O Hf Hf O Hf O O O O Hf Hf O O Hf O O O O Li O Li O Li Li O Al O Li Li Al", "tags": "10111100011101110101110110100110100001000111000001010100100100000101011121111211211122212221211122121122112222222211222211212111121121211212122111111111111111", "positions_angstrom": [[3.191, 7.714, 11.357], [4.583, 10.281, 6.334], [7.156, 7.019, 11.112], [1.983, 8.721, 11.826], [0.338, 8.594, 12.039], [8.1, 3.661, 10.349], [7.96, 3.932, 8.72], [3.571, 0.845, 5.576], [2.392, 4.998, 7.838], [4.268, 0.124, 12.88], [6.043, 6.985, 9.864], [3.279, 4.958, 12.278], [2.43, 1.911, 6.093], [4.662, 0.752, 11.451], [4.164, 3.186, 10.458], [3.583, 0.509, 10.195], [4.439, 0.126, 7.937], [1.396, 2.981, 11.436], [9.932, 1.533, 7.592], [9.083, 2.505, 10.906], [10.296, 1.068, 13.053], [3.283, 6.56, 12.552], [4.771, 2.489, 9.115], [0.309, 9.971, 15.4], [4.131, 4.728, 10.865], [3.667, 1.329, 8.739], [2.94, 6.886, 9.98], [2.744, 3.464, 5.665], [8.448, 7.494, 6.891], [10.274, 8.429, 10.513], [4.565, 8.478, 11.404], [3.612, 7.319, 6.621], [0.549, 0.163, 16.868], [7.721, 10.218, 6.153], [0.664, 5.128, 5.972], [2.115, 6.365, 8.67], [6.062, 6.389, 8.36], [7.85, 0.717, 17.034], [2.249, 4.91, 6.213], [8.604, 1.15, 8.446], [9.87, 1.815, 5.989], [4.785, 2.368, 11.696], [6.58, 6.283, 12.401], [8.552, 6.472, 10.367], [9.361, 3.34, 5.651], [0.924, 1.578, 5.524], [7.606, 2.42, 8.261], [9.434, 7.773, 8.169], [8.337, 8.736, 5.851], [9.834, 7.172, 9.611], [4.711, 6.505, 7.5], [6.108, 0.135, 11.113], [7.852, 10.403, 7.765], [10.212, 10.098, 12.384], [9.651, 4.77, 6.395], [9.295, 4.494, 7.968], [0.604, 6.213, 9.283], [6.132, 10.405, 5.807], [3.072, 6.178, 5.565], [1.781, 4.359, 12.187], [4.128, 8.732, 6.035], [7.008, 7.414, 7.585], [8.808, 6.131, 6.061], [6.715, 4.896, 8.349], [2.352, 7.602, 7.631], [10.455, 7.45, 13.042], [8.712, 0.802, 5.409], [2.561, 2.785, 10.33], [2.51, 1.845, 7.72], [8.901, 1.083, 10.041], [7.42, 8.525, 11.66], [0.041, 3.106, 10.595], [8.828, 1.686, 22.517], [1.613, 6.993, 18.546], [6.744, 10.172, 18.492], [6.485, 4.714, 14.594], [6.975, 10.461, 14.112], [8.798, 3.437, 20.563], [10.242, 0.919, 14.668], [5.577, 1.417, 18.834], [1.144, 8.672, 22.591], [5.487, 8.603, 18.962], [0.851, 5.2, 18.997], [4.089, 6.181, 15.683], [4.953, 5.174, 21.047], [8.832, 8.679, 22.527], [8.796, 10.426, 20.571], [5.356, 5.454, 19.04], [6.073, 3.428, 20.751], [3.583, 1.679, 22.529], [8.801, 6.936, 20.562], [2.938, 9.248, 17.536], [0.828, 6.931, 20.762], [1.598, 3.367, 18.497], [0.633, 7.017, 16.825], [8.536, 6.362, 15.38], [3.584, 8.67, 22.517], [7.542, 6.928, 22.143], [8.528, 3.171, 16.18], [10.208, 5.183, 21.048], [0.659, 3.18, 16.832], [4.12, 4.397, 13.492], [7.537, 3.432, 22.143], [3.549, 6.908, 20.569], [6.833, 6.873, 18.808], [1.758, 10.389, 18.533], [10.208, 8.678, 21.06], [3.543, 10.431, 20.572], [3.544, 3.419, 20.563], [3.582, 5.166, 22.523], [10.209, 1.68, 21.055], [1.142, 1.68, 22.586], [1.139, 5.18, 22.581], [7.54, 10.43, 22.151], [5.908, 9.316, 12.961], [5.746, 4.053, 17.042], [0.821, 3.43, 20.765], [2.293, 10.426, 22.161], [6.393, 8.676, 22.575], [0.822, 10.427, 20.777], [4.616, 2.413, 17.418], [5.221, 6.056, 14.054], [6.388, 5.179, 22.572], [0.058, 1.718, 18.899], [8.829, 5.187, 22.514], [7.519, 4.79, 16.288], [9.725, 1.852, 16.995], [9.054, 1.968, 12.438], [8.33, 5.844, 17.932], [2.292, 6.922, 22.154], [9.221, 7.482, 16.826], [0.579, 8.706, 19.014], [4.952, 1.68, 21.053], [3.447, 6.806, 17.887], [6.39, 1.685, 22.576], [2.788, 1.614, 18.235], [8.025, 8.547, 18.204], [4.96, 8.674, 21.05], [4.479, 8.123, 16.634], [6.068, 10.429, 20.767], [9.565, 8.977, 15.523], [2.292, 3.426, 22.152], [6.074, 6.924, 20.752], [3.303, 4.037, 17.62], [5.144, 8.165, 14.432], [5.758, 9.787, 16.73], [2.689, 9.877, 13.38], [5.31, 1.745, 15.689], [8.844, 6.807, 13.643], [1.182, 1.788, 12.536], [5.365, 3.105, 14.268], [0.959, 7.492, 14.728], [6.039, 6.822, 16.972], [4.503, 5.39, 17.405], [1.566, 9.36, 14.673], [8.168, 10.193, 11.277], [5.533, 9.16, 9.947], [6.588, 0.514, 15.711]]}, "structure_after_r2SCAN": {"cell_angstrom": [10.5, 10.5, 28.0], "elements": "Si Si Si O Si O Si O O O O Si Si Si Si O O Si O Si Si O O Si O Si O O Si O O Si O Si O Si Si O Si Si Si O O O O O O O O Si O O O O Si O O O O O O O O O O O O O O O O O O Hf Hf O O O O O O O O O Hf O O O O O O O O Hf O O O Hf O Hf O O Hf O Hf Hf Hf O O O Hf O O Hf Hf O O Hf O O Hf Hf O O O Hf Hf O O Hf Hf O Hf O O O O Hf Hf O O Hf O O O O Li O Li O Li Li O Al O Li Li Al", "tags": "10111100011101110101110110100110100001000111000001010100100100000101011121111211211122212221211122121122112222222211222211212111121121211212122111111111111111", "positions_angstrom": [[3.243, 7.698, 11.334], [4.583, 10.281, 6.334], [7.238, 7.004, 11.071], [2.047, 8.754, 11.707], [0.414, 8.594, 11.968], [8.133, 3.657, 10.346], [7.96, 3.932, 8.72], [3.571, 0.845, 5.576], [2.392, 4.998, 7.838], [4.414, 0.1, 12.866], [6.076, 6.935, 9.873], [3.379, 4.97, 12.321], [2.43, 1.911, 6.093], [4.744, 0.738, 11.418], [4.184, 3.186, 10.466], [3.605, 0.52, 10.204], [4.439, 0.126, 7.937], [1.452, 2.985, 11.473], [9.932, 1.533, 7.592], [9.132, 2.516, 10.92], [10.36, 1.024, 13.043], [3.272, 6.569, 12.546], [4.771, 2.489, 9.115], [0.525, 9.85, 15.3], [4.182, 4.728, 10.876], [3.667, 1.329, 8.739], [2.975, 6.86, 9.958], [2.744, 3.464, 5.665], [8.448, 7.494, 6.891], [10.322, 8.467, 10.445], [4.631, 8.443, 11.396], [3.612, 7.319, 6.621], [0.92, 0.005, 16.744], [7.721, 10.218, 6.153], [0.664, 5.128, 5.972], [2.115, 6.365, 8.67], [6.062, 6.389, 8.36], [8.283, 0.578, 16.946], [2.249, 4.91, 6.213], [8.604, 1.15, 8.446], [9.87, 1.815, 5.989], [4.82, 2.356, 11.686], [6.78, 6.259, 12.389], [8.614, 6.454, 10.332], [9.361, 3.34, 5.651], [0.924, 1.578, 5.524], [7.606, 2.42, 8.261], [9.434, 7.773, 8.169], [8.337, 8.736, 5.851], [9.873, 7.187, 9.598], [4.711, 6.505, 7.5], [6.187, 0.165, 11.033], [7.852, 10.403, 7.765], [10.256, 10.069, 12.354], [9.651, 4.77, 6.395], [9.295, 4.494, 7.968], [0.615, 6.202, 9.272], [6.132, 10.405, 5.807], [3.072, 6.178, 5.565], [1.9, 4.306, 12.281], [4.128, 8.732, 6.035], [7.008, 7.414, 7.585], [8.808, 6.131, 6.061], [6.715, 4.896, 8.349], [2.352, 7.602, 7.631], [10.571, 7.375, 12.89], [8.712, 0.802, 5.409], [2.579, 2.806, 10.328], [2.51, 1.845, 7.72], [8.953, 1.106, 10.032], [7.429, 8.546, 11.513], [0.078, 3.168, 10.666], [9.461, 1.499, 22.467], [2.037, 6.807, 18.435], [7.257, 9.994, 18.422], [6.808, 4.555, 14.502], [7.218, 10.365, 13.999], [9.431, 3.25, 20.512], [10.401, 0.832, 14.654], [6.097, 1.245, 18.779], [1.776, 8.485, 22.54], [6.001, 8.423, 18.885], [1.272, 5.025, 18.902], [4.474, 6.024, 15.719], [5.586, 4.987, 20.996], [9.465, 8.492, 22.476], [9.428, 10.238, 20.52], [5.896, 5.272, 18.975], [6.705, 3.241, 20.7], [4.215, 1.492, 22.479], [9.434, 6.749, 20.511], [3.359, 9.134, 17.361], [1.461, 6.744, 20.711], [2.042, 3.189, 18.424], [1.063, 6.893, 16.697], [8.929, 6.176, 15.251], [4.217, 8.482, 22.467], [8.175, 6.74, 22.093], [8.949, 3.043, 16.091], [10.841, 4.996, 20.998], [1.109, 3.009, 16.743], [4.308, 4.406, 13.473], [8.17, 3.245, 22.093], [4.182, 6.721, 20.519], [7.333, 6.706, 18.73], [2.151, 10.242, 18.399], [10.841, 8.49, 21.01], [4.176, 10.244, 20.522], [4.176, 3.232, 20.513], [4.215, 4.978, 22.473], [10.842, 1.493, 21.005], [1.774, 1.493, 22.535], [1.772, 4.993, 22.531], [8.173, 10.242, 22.101], [6.008, 9.266, 12.961], [6.156, 3.891, 16.96], [1.453, 3.243, 20.714], [2.926, 10.239, 22.11], [7.026, 8.488, 22.524], [1.454, 10.24, 20.727], [5.066, 2.252, 17.433], [5.528, 5.912, 14.08], [7.02, 4.992, 22.522], [0.574, 1.521, 18.815], [9.462, 5.0, 22.463], [7.906, 4.639, 16.199], [10.143, 1.733, 16.919], [9.111, 1.936, 12.445], [8.791, 5.664, 17.812], [2.925, 6.735, 22.103], [9.636, 7.281, 16.709], [1.081, 8.531, 18.935], [5.584, 1.492, 21.002], [3.909, 6.673, 17.921], [7.022, 1.498, 22.526], [3.246, 1.442, 18.184], [8.529, 8.372, 18.126], [5.593, 8.486, 21.0], [4.914, 7.992, 16.639], [6.7, 10.242, 20.716], [9.8, 8.85, 15.464], [2.925, 3.239, 22.101], [6.707, 6.737, 20.702], [3.748, 3.894, 17.629], [5.411, 8.053, 14.424], [6.241, 9.604, 16.671], [2.75, 9.955, 13.191], [5.685, 1.576, 15.684], [9.048, 6.541, 13.494], [1.24, 1.741, 12.508], [5.605, 2.984, 14.303], [1.23, 7.374, 14.517], [6.5, 6.644, 16.896], [4.949, 5.237, 17.407], [1.706, 9.27, 14.444], [8.145, 10.271, 11.308], [5.748, 9.091, 10.033], [6.984, 0.369, 15.659]]}, "run_times": ["melt and quench of 2 cells with the learned potential PET-MAD, 64 runs (158 atoms): 1,994 to 8,509 s each on 4 vCPUs (AMD EPYC, Intel Xeon).", "r²SCAN relaxation, 126 runs (158 atoms): 89 to 1,089 s each on 16 vCPUs (AMD EPYC, Intel Xeon).", "HSE06 single point, 4 runs (158 atoms): 384 to 628 s each on 16 vCPUs (AMD EPYC, Intel Xeon)."]}